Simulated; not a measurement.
{"formula": "Zr4V2Zn3C3", "space_group": "C2/c", "property": "Bader charges", "method": {"name": "r²SCAN, with Bader's analysis of the density", "program": "our DFT code", "known_error": "In our tests on over 100 crystals, our DFT code's and VASP's mean charges of an element differed by 0.01 e in the median, and by about 0.3 e at most, in perchlorates, where our DFT code's match a calculation with all the electrons."}, "notes": ["A Bader charge is not an oxidation state: in a salt it's usually smaller, and in an alloy it also counts how the atoms share the space.", "Our own script averages the atoms' charges, and gives any maximum of the density on a bond between two like atoms of a non-metal or metalloid to those atoms.", "Electrons between the atoms, as in an electride, count as an atom's unless the density has a maximum there."], "structure": {"cell": {"a": 9.603, "b": 5.543, "c": 13.792, "beta": 103.9}, "sites": [["Zr", "8f", 0.1184, 0.0758, 0.0998], ["Zr", "8f", 0.2116, 0.0866, 0.4003], ["V", "8f", 0.0629, 0.4129, 0.9296], ["Zn", "4e", 0, 0.8408, 0.25], ["Zn", "8f", 0.1288, 0.4536, 0.2481], ["C", "4c", 0.25, 0.25, 0], ["C", "8f", 0.0791, 0.2627, 0.5]], "relaxed_in": "r²SCAN", "starting_structure": "a calculated one from the Open Quantum Materials Database"}, "values": {"mean_charges_e": {"Zr": 1.63, "V": 1.19, "Zn": -0.93, "C": -2.04}, "mean_basin_volumes_Å3": {"Zr": 14.0, "V": 10.3, "Zn": 20.7, "C": 13.2}}, "ground_state": {"method": "r²SCAN", "program": "our DFT code", "energy_above_hull_meV_per_atom": 80, "magnetic_order": "none"}, "run_times": {"this_property": ["Our DFT code, r²SCAN single point with Bader charges (24 atoms, 288 k-points): 63 s on 16 vCPUs (Intel Xeon)."]}}